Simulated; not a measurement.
{"formula": "Mg(NH3)2I2", "space_group": "C2/m", "property": "band gap", "method": {"name": "HSE06, without phonons or spin–orbit coupling, but for the values that name the coupling", "program": "dft"}, "notes": ["The change that spin–orbit coupling makes to the gap is from HSE06 made self-consistent with it.", "Coordinates of k are in the reciprocal axes of the conventional cell."], "structure": {"cell": {"a": 8.918, "b": 8.704, "c": 4.268, "beta": 90.98}, "sites": [["Mg", "2a", 0, 0, 0], ["N", "4i", 0.2387, 0, 0.0033], ["H", "4i", 0.2838, 0, 0.7857], ["H", "8j", 0.216, 0.4069, 0.8846], ["I", "4h", 0, 0.2393, 0.5]], "relaxed_in": "r²SCAN+rVV10", "starting_structure": "a guess, made by putting other elements into another crystal's structure, and relaxing or resizing it with learned potentials"}, "values": {"band_gap_eV": 4.77, "gap_type": "indirect", "valence_top_at": "zone-boundary point k = (1, 0, −0.5)", "conduction_bottom_at": "Γ", "least_direct_gap_eV": 4.84, "least_direct_gap_at": "Γ", "band_gap_with_spin_orbit_eV": 4.62, "gap_type_with_spin_orbit": "direct, or nearly so", "least_direct_gap_with_spin_orbit_eV": 4.62}, "ground_state": {"method": "r²SCAN+rVV10", "program": "dft", "energy_above_hull_meV_per_atom": 0, "band_gap_eV": 4.26, "band_gap_with_spin_orbit_eV": 4.11, "magnetic_order": "none"}, "notes_on_the_results": {"on_the_method": {"known_error": "In our tests on ten ionic halides to which it gave 4 to 6 eV, HSE06 was 1.1 to 2.6 eV narrower than the measured band gap."}}, "run_times": {"this_property": ["HSE06 single point with band energies, 2 runs (11 atoms): 9 s (36 k-points, bands at 3 k-points) and 11 s (30 k-points, bands at 1 k-point) on 16 vCPUs (AMD EPYC).", "HSE06+SOC single point with band energies (11 atoms, 30 k-points, bands at 1 k-point): 36 s on 16 vCPUs (Intel Xeon).", "Together these used 15 vCPU-minutes."]}}